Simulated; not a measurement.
{"formula": "Y5Sc3S8", "space_group": "R-3m", "property": "orbital make-up of the electronic states", "method": {"name": "r²SCAN, with Löwdin's projections of the states", "program": "our DFT code", "known_error": "In our tests on 61 crystals, our DFT code and VASP agreed within 0.05 eV on a centre and 1 point on a share nine times in ten, but another choice of orbitals often changes a share by 10 to 60% of itself, and typically moves a centre by 0.1 eV, or by 0.3 for an early metal's d and 0.7 for a metal's p."}, "notes": ["Our DFT code projects the states on free atoms' orbitals, made orthogonal by Löwdin's method, and our own script averages over energy, so counts and shares are approximate.", "A shell's centre is the mean energy of the middle 80% of its filled states, over all its element's atoms, and its marks are the means around their 10% and 90% points. Its count includes its share of the bonds, so a formally empty shell has one too.", "Energies are from the Fermi level, and states are counted down to −17 eV. A shell may have gaps between its marks, so its centre is a mean and needn't be a level. Weight in a distant band can pull a mark far out, and the centre too.", "Densities of states are of both spins, and are converged to about 5%, except beside narrow peaks and in dips. Those at the Fermi level are averaged over about 0.1 eV, so beside a steep edge they take in its tail.", "The rest of the states lies in shells that aren't named, such as most elements' outer s, or in no orbital, as between the atoms. Most metals' empty p shells aren't projected on, so their neighbours' counts and shares take in part of that weight.", "The d shells of Y and Sc are wide enough to take in part of the neighbours' states, so their weight in the filled states and at the Fermi level can be too high."], "structure": {"cell": {"a": 7.66, "c": 18.738}, "sites": [["Y", "3a", 0, 0, 0], ["Y", "3b", 0, 0, 0.5], ["Y", "9d", 0.5, 0, 0.5], ["Sc", "9e", 0.5, 0, 0], ["S", "6c", 0, 0, 0.2554], ["S", "18h", 0.163, 0.837, 0.587]], "relaxed_in": "r²SCAN", "starting_structure": "a calculated one from the Alexandria database"}, "values": {"filled_shells": {"Y 4d": {"electrons_per_atom": 2.2, "centre_eV": null, "lower_mark_eV": null, "upper_mark_eV": -0.4}, "Sc 3d": {"electrons_per_atom": 1.9, "centre_eV": -3.37, "lower_mark_eV": null, "upper_mark_eV": -0.2}, "S 3p": {"electrons_per_atom": 4.7, "centre_eV": -5.6, "lower_mark_eV": -6.8, "upper_mark_eV": -4.6}}, "states_at_the_fermi_level_per_eV_per_atom": 0.51, "mean_states_per_eV_per_atom_in_ranges_from_the_fermi_level": {"−1.5 to 0 eV": 0.29, "−0.3 to 0 eV": 0.46, "0 to 0.3 eV": 0.51, "0 to 1.5 eV": 0.77}, "shares_at_the_fermi_level_percent": {"Y 4d": 44, "Sc 3d": 40, "S 3p": 7, "the rest": 8}, "states_at_the_fermi_level_per_eV_per_atom_of_its_element": {"Y 4d": 0.71, "Sc 3d": 1.09, "S 3p": 0.076}}, "ground_state": {"method": "r²SCAN", "program": "our DFT code", "energy_above_hull_meV_per_atom": 24, "magnetic_order": "none"}, "notes_on_the_results": {"notes": ["Part of Y 4d lies far down, among the s bands, which pull its lower mark down to −12.1 eV, and can pull its centre too, which comes out at −4.38 eV, so neither is given as a value.", "Part of Sc 3d lies far down, among the s bands, which pull its lower mark down to −9.3 eV, so that isn't given as a value.", "Within 1.5 eV of the Fermi level the density of states, per eV and atom and averaged over about 0.1 eV, is highest (1.42) at the upper end of that range. Within 1.5 eV of the Fermi level it is lowest (0.14) at the lower end of that range."]}, "run_times": {"this_property": ["Our DFT code, r²SCAN single point with density of states (16 atoms, 6×6×6 k-mesh, 11×11×11 k-mesh for the density of states): 29 s on 16 vCPUs (AMD EPYC)."]}}